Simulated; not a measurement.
{"formula": "Rb6ZnFeO5", "space_group": "Cm", "property": "Mössbauer parameters", "of": {"nucleus": "57Fe"}, "method": {"name": "r²SCAN", "program": "dft", "known_error": ""}, "notes": ["The parameters are for atoms at rest. Velocities are for the γ ray of 14.41 keV. They are calculated without the U, on the structure and in the magnetic order that r²SCAN+U gave. The splitting has the sign of eQVzz, for the excited level's tabulated quadrupole moment Q of +160 mb (Stone, IAEA, INDC(NDS)-0833, 2021).", "The isomer shift is against α-iron, at room temperature, from the density at the nucleus by a straight line that is fitted to the measured shifts of 37 sites. It puts iron(III) oxides about 0.1 mm/s too high, and high-spin iron(II) salts as much too low. A negative field opposes the moment. The field isn't given as a value for a crystal with a gap, or with O, S, F, Cl or Br, since in high-spin iron(III) salts the functional gives only about 55% of the measured one, and in high-spin iron(II) salts the orbital and dipolar parts, which are left out, can cancel most of it.", "The gradients are those of the magnetic state, whose order, uneven filling of the orbitals or slight distortion can give a site a gradient or an asymmetry that the structure's symmetry forbids.", "The remaining notes are on the crystal's structure and ground state.", "In our tests on oxides, the gap in r²SCAN with a U missed measured ones by 0.5 eV on average, and was about as often too wide as too narrow.", "r²SCAN+U can choose the wrong magnetic order, or give one to a crystal that really has none."], "caution": "The crystal's structure or ground state is in some doubt; see the notes after the results.", "values": {"sites": {"Fe": {"isomer_shift_mm_per_s": 0.15, "quadrupole_splitting_mm_per_s": 1.76, "Vzz_1e21_V_per_m2": 10.4, "asymmetry": 0.29, "Vzz_axis": "at 88° to its shortest bond (to O)", "contact_hyperfine_field_T": null, "spin_moment_in_atomic_sphere_μB": 3.18}}}, "structure": {"cell": {"a": 7.136, "b": 11.894, "c": 6.908, "beta": 93.73}, "sites": [["Rb", "2a", 0, 0, 0], ["Rb", "2a", 0.2913, 0, 0.6476], ["Rb", "4b", 0.1298, 0.2613, 0.326], ["Rb", "4b", 0.1374, 0.2885, 0.8235], ["Zn", "2a", 0.4268, 0, 0.1547], ["Fe", "2a", 0.8293, 0, 0.52], ["O", "2a", 0.5859, 0, 0.3905], ["O", "4b", 0.338, 0.1368, 0.0498], ["O", "4b", 0.4421, 0.3652, 0.6005]], "relaxed_in": "r²SCAN+U (U = 2.5 eV on Fe)", "starting_structure": "a calculated one from the Open Quantum Materials Database"}, "ground_state": {"method": "r²SCAN+U", "program": "dft", "energy_above_hull_meV_per_atom": 5, "magnetic_order": "antiferromagnetic"}, "notes_on_the_results": {"notes": ["At Fe the calculation gives a contact hyperfine field of −27.5 T.", "By Löwdin's projections, Fe's d orbitals hold 6.27 electrons, and dxy + dx²−y² − (dxz + dyz)/2 − dz² is −0.36, with z along the axis of Vzz. These counts move charge from anions to cations, so they compare only between sites with like neighbours, and to about 0.03 electron. A positive imbalance makes Vzz more positive, but uneven p orbitals, which aren't counted, often outweigh it.", "The remaining notes are on the crystal's structure and ground state.", "The electrons with a U may settle in several states, and this is the lowest that a search found in this cell."]}, "run_times": {"this_property": ["r²SCAN single point, 3 runs (26 atoms, spin-polarised): from 17 s (18 k-points) to 2.3 min (75 k-points) on 16 vCPUs, summing to 3.3 min.", "r²SCAN single point with electric field gradients (26 atoms, 75 k-points, spin-polarised): 3.5 min on 16 vCPUs (Intel Xeon).", "Together these used 1.8 vCPU-hours."]}}